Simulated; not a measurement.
{"material": "amorphous MgO on monolayer MoTe₂", "family": "amorphous insulators on monolayer channels", "design": {"channel": "MoTe2", "host": "Mg", "guest": null, "share": 0.5, "nitrogen": 0}, "what": "one periodic stack of amorphous MgO and monolayer MoTe₂, with two interfaces", "formula": "Mg90Mo12H8O94Te24", "method": "A stack is periodic, with one perfect trigonal prismatic sheet of 12 formula units between the two faces of a film of the insulator. The film was melted and quenched alone by the learned potential PET-MAD, with every mass set to 25 u, and four hydrogens on each face, which extra anions balance (two H₂O in an oxide). Restraints kept it within 21 Å, the anions apart, and each hydrogen on an anion near its face. That potential, with D3's dispersion, laid the sheet on the film and set the stack's height. Then r²SCAN+rVV10 relaxed its atoms for up to about eight steps at Γ, and r²SCAN at one other k-point lined up the sheet and the film's middle by the potentials at their atoms. The insulator's edges are medians over 6 cells of the glass alone, which PET-MAD quenched and r²SCAN relaxed. They are from PBE0 with 1/ε∞ of exact exchange, in one snapshot of PET-MAD's zero-point and 300 K vibrations. The sheet is cut from the 2H crystal, as r²SCAN+rVV10 relaxes that. Its edges are the free sheet's in HSE06, each moved as spin–orbit coupling moves r²SCAN's. The code is our DFT code, but for the crystal, the spin–orbit shifts and the glass's ε∞, which are VASP's.", "check_against_measurements": {"summary": "This method failed its check, against 20 barriers for holes by photoemission on MoS₂ and WS₂ of one or more layers. A change of insulator was 1.31 eV off (root mean square), where 0.5 was allowed and predicting no change gives 1.28. The values were 1.0 eV off, and the worst, one each of TiO₂ and ZnO, 2.5 eV. Three changes of channel on silica were 0.95 eV off, against 0.57. Six conduction edges by internal photoemission were from 0.4 eV too low to 1.4 eV too high. These figures are from before hydrogen was tethered to the anions in the melt. The channel's gap, which the barrier for electrons subtracts, is unchecked, as are the density, the permittivity and the bonds.", "properties": {}}, "caveats": ["The barriers rest on the dipoles of the film's faces, which the potential and the assumed amount of hydrogen set, and the standard errors leave that out. The potential feels no long-range field, and nothing keeps a film unpolarised. So a stack's barriers are for the film's middle, between faces whose own can differ by 2 eV. An insulator that is grown on a sheet may meet it quite differently, and its screening of the sheet's gap isn't included.", "A stack has a gap if r²SCAN gives it over 0.3 eV at its one k-point. The others are averaged in, and the mean is unsound if they are the majority.", "By our own rule, a cell is partly crystallised if its cations' strongest Bragg peak is over half a perfect crystal's. Glassy ones have 0.15 to 0.4 of it, and some lie between.", "The hybrid's gaps of these glasses can miss those of real films by about 2 eV either way. Silica's is 9.9 eV against a measured 8.9 (Afanas'ev and Stesmans, 2000).", "The quick quench leaves defects in some films, such as molecules of water, or silicon with under four anions."], "this_stack": {"electron_barrier_ev": 2.595, "hole_barrier_ev": 1.692, "r2scan_gap_at_one_k_point_ev": 0.906}, "mean_of_all_stacks": {"electron_barrier_ev": 2.377, "hole_barrier_ev": 1.91, "percent_with_a_gap": 100.0}, "partly_crystallised": false, "strongest_bragg_peak_of_the_cations": 0.278, "closest_pair_across_without_hydrogen": {"atoms": "Te–Mg", "angstrom": 3.0}, "hydrogens_on_no_anion": 0, "quench_ps": 15.3, "structure_from_learned_potential": {"lattice_angstrom": [[12.271, 0.0, 0.0], [-6.135, 10.627, 0.0], [0.0, 0.0, 25.904]], "sites_fractional": [["Mo", 0.1599, 0.6514, 0.0683], ["Te", 0.8246, 0.3171, 0.9981], ["Te", 0.8231, 0.3186, 0.1387], ["Mo", 0.3234, 0.9844, 0.0685], ["Te", 0.9915, 0.6515, 0.9993], ["Te", 0.9928, 0.6507, 0.1359], ["Mo", 0.1584, 0.1486, 0.0688], ["Te", 0.8226, 0.8183, 0.9986], ["Te", 0.8215, 0.814, 0.1392], ["Mo", 0.3222, 0.4837, 0.0683], ["Te", 0.9867, 0.1481, 0.0041], ["Te", 0.9898, 0.1498, 0.1369], ["Mo", 0.4891, 0.8174, 0.0698], ["Te", 0.1557, 0.4832, 0.9985], ["Te", 0.1581, 0.4853, 0.1387], ["Mo", 0.4876, 0.3153, 0.0663], ["Te", 0.1553, 0.9817, 0.9988], ["Te", 0.1568, 0.9828, 0.1386], ["Mo", 0.6556, 0.6531, 0.068], ["Te", 0.3202, 0.3165, 0.9978], ["Te", 0.3242, 0.3166, 0.1366], ["Mo", 0.8193, 0.979, 0.0701], ["Te", 0.4871, 0.6517, 0.9995], ["Te", 0.4886, 0.6501, 0.1383], ["Mo", 0.657, 0.1537, 0.0683], ["Te", 0.3259, 0.8181, 0.9995], ["Te", 0.3233, 0.8186, 0.1386], ["Mo", 0.8253, 0.4827, 0.0676], ["Te", 0.4896, 0.1495, 0.9977], ["Te", 0.4893, 0.1525, 0.1372], ["Mo", 0.9889, 0.818, 0.0688], ["Te", 0.6576, 0.4851, 0.9984], ["Te", 0.6561, 0.4834, 0.1337], ["Mo", 0.9897, 0.3205, 0.0696], ["Te", 0.6559, 0.9832, 0.9999], ["Te", 0.6554, 0.9863, 0.1373], ["O", 0.4905, 0.6611, 0.5488], ["O", 0.3502, 0.5945, 0.7482], ["O", 0.0745, 0.5816, 0.7735], ["Mg", 0.3241, 0.0659, 0.5485], ["Mg", 0.1048, 0.804, 0.5534], ["Mg", 0.3595, 0.201, 0.3742], ["Mg", 0.6193, 0.9791, 0.2502], ["Mg", 0.9222, 0.7863, 0.8017], ["O", 0.8819, 0.6226, 0.2574], ["O", 0.7604, 0.4387, 0.5567], ["Mg", 0.2285, 0.3283, 0.7705], ["O", 0.8388, 0.8579, 0.8383], ["O", 0.9381, 0.9016, 0.286], ["O", 0.752, 0.8515, 0.3905], ["Mg", 0.3712, 0.1622, 0.7009], ["O", 0.064, 0.2137, 0.2629], ["Mg", 0.2972, 0.8784, 0.6629], ["Mg", 0.7805, 0.853, 0.6961], ["O", 0.8545, 0.3479, 0.839], ["O", 0.3844, 0.1502, 0.7771], ["Mg", 0.7799, 0.4605, 0.2913], ["Mg", 0.5595, 0.3398, 0.5688], ["Mg", 0.8531, 0.996, 0.4424], ["Mg", 0.2164, 0.5573, 0.8023], ["O", 0.8584, 0.5585, 0.663], ["Mg", 0.3654, 0.4603, 0.3949], ["Mg", 0.8001, 0.3024, 0.5807], ["O", 0.4767, 0.3839, 0.3834], ["O", 0.5016, 0.7509, 0.4507], ["O", 0.1293, 0.7836, 0.6923], ["Mg", 0.3675, 0.0591, 0.2943], ["Mg", 0.1961, 0.0605, 0.7758], ["O", 0.9664, 0.3255, 0.3928], ["O", 0.6434, 0.8402, 0.7395], ["O", 0.5162, 0.1584, 0.559], ["O", 0.2213, 0.7968, 0.4129], ["O", 0.3648, 0.7608, 0.644], ["O", 0.0081, 0.4702, 0.4886], ["O", 0.5318, 0.8979, 0.5652], ["Mg", 0.6373, 0.4449, 0.4274], ["O", 0.7085, 0.2496, 0.6455], ["Mg", 0.5399, 0.0446, 0.3968], ["O", 0.3752, 0.4401, 0.2574], ["O", 0.4874, 0.6184, 0.3587], ["O", 0.0232, 0.1892, 0.8811], ["Mg", 0.0959, 0.2112, 0.4008], ["Mg", 0.9015, 0.4985, 0.8006], ["Mg", 0.1911, 0.2134, 0.8629], ["O", 0.0422, 0.6316, 0.5823], ["Mg", 0.6063, 0.6055, 0.6284], ["O", 0.4897, 0.0448, 0.4679], ["O", 0.2673, 0.7246, 0.5089], ["Mg", 0.8631, 0.4083, 0.3794], ["Mg", 0.359, 0.2958, 0.4768], ["O", 0.9546, 0.0795, 0.3652], ["O", 0.6268, 0.528, 0.6904], ["Mg", 0.4276, 0.5403, 0.8515], ["Mg", 0.8396, 0.2427, 0.4516], ["O", 0.7295, 0.0928, 0.4043], ["Mg", 0.1503, 0.2567, 0.5564], ["O", 0.9144, 0.7737, 0.5599], ["O", 0.3856, 0.4661, 0.4704], ["Mg", 0.4669, 0.7744, 0.7612], ["O", 0.2527, 0.1276, 0.3079], ["Mg", 0.0506, 0.3261, 0.6435], ["O", 0.2426, 0.0928, 0.8721], ["O", 0.492, 0.2771, 0.6471], ["Mg", 0.4846, 0.549, 0.7264], ["O", 0.5119, 0.0503, 0.2647], ["Mg", 0.6679, 0.5275, 0.8423], ["Mg", 0.5399, 0.4553, 0.2322], ["O", 0.2209, 0.7798, 0.8811], ["Mg", 0.1664, 0.765, 0.7649], ["O", 0.9427, 0.0082, 0.6824], ["Mg", 0.5816, 0.049, 0.5316], ["O", 0.4253, 0.017, 0.8589], ["Mg", 0.6897, 0.2788, 0.8066], ["Mg", 0.5901, 0.4946, 0.3309], ["Mg", 0.6056, 0.2173, 0.3016], ["Mg", 0.6038, 0.235, 0.4849], ["Mg", 0.0438, 0.8843, 0.7008], ["Mg", 0.892, 0.136, 0.54], ["O", 0.2721, 0.9121, 0.5899], ["O", 0.7525, 0.3605, 0.4416], ["Mg", 0.9275, 0.0531, 0.2892], ["O", 0.476, 0.1394, 0.3568], ["O", 0.502, 0.4595, 0.5811], ["Mg", 0.1536, 0.7417, 0.3441], ["Mg", 0.0957, 0.8525, 0.4339], ["O", 0.2422, 0.8809, 0.2941], ["Mg", 0.5296, 0.7768, 0.6179], ["O", 0.7686, 0.386, 0.7432], ["O", 0.7818, 0.9431, 0.5147], ["O", 0.3328, 0.3587, 0.8348], ["O", 0.8281, 0.6039, 0.8067], ["O", 0.7631, 0.0405, 0.2947], ["O", 0.557, 0.562, 0.7953], ["O", 0.0187, 0.5695, 0.3674], ["O", 0.5364, 0.3488, 0.4898], ["O", 0.1144, 0.5032, 0.6654], ["O", 0.7521, 0.1843, 0.5192], ["Mg", 0.9248, 0.9031, 0.3694], ["O", 0.7519, 0.5237, 0.3608], ["Mg", 0.2186, 0.9281, 0.8623], ["Mg", 0.2962, 0.5995, 0.6782], ["Mg", 0.7914, 0.5997, 0.7268], ["Mg", 0.1144, 0.9377, 0.3012], ["Mg", 0.1264, 0.4738, 0.364], ["O", 0.1066, 0.3771, 0.7883], ["Mg", 0.0412, 0.6182, 0.6595], ["O", 0.2594, 0.6543, 0.3232], ["Mg", 0.1252, 0.0615, 0.487], ["O", 0.6358, 0.1187, 0.7679], ["Mg", 0.451, 0.0255, 0.7645], ["O", 0.4301, 0.5666, 0.6516], ["O", 0.2106, 0.4519, 0.5396], ["Mg", 0.1287, 0.6334, 0.4517], ["O", 0.1002, 0.1428, 0.7903], ["Mg", 0.8458, 0.1888, 0.3447], ["O", 0.5769, 0.3388, 0.8373], ["Mg", 0.325, 0.8876, 0.4701], ["Mg", 0.5418, 0.5349, 0.5104], ["O", 0.0069, 0.0789, 0.574], ["O", 0.2332, 0.5531, 0.4259], ["Mg", 0.385, 0.8002, 0.8531], ["Mg", 0.6802, 0.9913, 0.788], ["O", 0.4992, 0.8001, 0.2567], ["O", 0.8773, 0.7807, 0.7279], ["O", 0.1878, 0.0577, 0.6948], ["Mg", 0.8656, 0.4952, 0.4922], ["O", 0.9737, 0.9219, 0.449], ["Mg", 0.3456, 0.8046, 0.5731], ["O", 0.2016, 0.2987, 0.6304], ["O", 0.261, 0.1865, 0.5351], ["O", 0.8561, 0.1023, 0.7969], ["O", 0.9643, 0.3079, 0.5799], ["Mg", 0.3922, 0.716, 0.3885], ["Mg", 0.6599, 0.7615, 0.8215], ["Mg", 0.7638, 0.2279, 0.7134], ["O", 0.4264, 0.0359, 0.6894], ["O", 0.0139, 0.2041, 0.4753], ["Mg", 0.9393, 0.0328, 0.8355], ["Mg", 0.1115, 0.3973, 0.4709], ["Mg", 0.9608, 0.1273, 0.7368], ["O", 0.7858, 0.3109, 0.3166], ["Mg", 0.6891, 0.3959, 0.6744], ["O", 0.6362, 0.6173, 0.2697], ["Mg", 0.3951, 0.3689, 0.6505], ["Mg", 0.8691, 0.6046, 0.5915], ["Mg", 0.4204, 0.1786, 0.8532], ["O", 0.4922, 0.8882, 0.3593], ["O", 0.3674, 0.3509, 0.7253], ["Mg", 0.4629, 0.3571, 0.7869], ["O", 0.1955, 0.939, 0.4961], ["Mg", 0.9529, 0.2701, 0.8299], ["O", 0.2311, 0.1753, 0.4272], ["Mg", 0.2292, 0.278, 0.2957], ["Mg", 0.5313, 0.14, 0.6345], ["O", 0.2065, 0.3592, 0.3568], ["O", 0.6853, 0.6219, 0.4625], ["O", 0.3491, 0.8371, 0.7762], ["Mg", 0.8569, 0.8992, 0.5787], ["O", 0.5973, 0.3694, 0.2761], ["Mg", 0.3523, 0.6134, 0.4897], ["O", 0.3281, 0.6201, 0.8596], ["Mg", 0.0325, 0.4272, 0.7329], ["O", 0.0298, 0.8195, 0.3616], ["O", 0.5582, 0.8482, 0.831], ["Mg", 0.6113, 0.6996, 0.416], ["Mg", 0.0777, 0.4971, 0.5601], ["Mg", 0.5966, 0.8246, 0.5138], ["O", 0.6058, 0.6243, 0.8854], ["O", 0.9574, 0.672, 0.4598], ["O", 0.113, 0.8804, 0.7973], ["Mg", 0.6728, 0.9381, 0.3588], ["O", 0.7022, 0.7916, 0.6251], ["Mg", 0.916, 0.6478, 0.3845], ["Mg", 0.8142, 0.7368, 0.2623], ["Mg", 0.5043, 0.6592, 0.2853], ["Mg", 0.098, 0.1077, 0.6434], ["Mg", 0.3978, 0.8591, 0.2938], ["O", 0.9376, 0.2578, 0.7031], ["Mg", 0.363, 0.5052, 0.5808], ["Mg", 0.8596, 0.7543, 0.4859], ["H", 0.0533, 0.2404, 0.2295], ["H", 0.951, 0.6402, 0.2349], ["H", 0.3299, 0.4471, 0.2283], ["H", 0.266, 0.631, 0.2884], ["H", 0.4843, 0.0251, 0.8852], ["H", 0.9982, 0.1846, 0.9167], ["H", 0.6353, 0.6627, 0.9185], ["H", 0.1657, 0.6974, 0.8944]]}, "structure_after_r2scan": {"lattice_angstrom": [[12.271, 0.0, 0.0], [-6.135, 10.627, 0.0], [0.0, 0.0, 25.904]], "sites_fractional": [["Mo", 0.1824, 0.5976, 0.0662], ["Te", 0.8317, 0.264, 0.9931], ["Te", 0.8295, 0.2642, 0.1391], ["Mo", 0.3139, 0.9129, 0.0661], ["Te", 0.0001, 0.5989, 0.0024], ["Te", 0.9997, 0.5974, 0.1286], ["Mo", 0.1808, 0.0953, 0.0665], ["Te", 0.8308, 0.7649, 0.9938], ["Te", 0.8292, 0.7621, 0.1385], ["Mo", 0.3119, 0.4113, 0.0675], ["Te", 0.9958, 0.0939, 0.006], ["Te", 0.9971, 0.0951, 0.1301], ["Mo", 0.4969, 0.7801, 0.0686], ["Te", 0.1635, 0.4295, 0.9938], ["Te", 0.1633, 0.4308, 0.1394], ["Mo", 0.4967, 0.2791, 0.064], ["Te", 0.1634, 0.9296, 0.9936], ["Te", 0.1642, 0.9291, 0.1395], ["Mo", 0.6781, 0.5974, 0.0658], ["Te", 0.3272, 0.2628, 0.993], ["Te", 0.3317, 0.2604, 0.1384], ["Mo", 0.8124, 0.9128, 0.0673], ["Te", 0.4919, 0.5957, 0.0051], ["Te", 0.4956, 0.5946, 0.1299], ["Mo", 0.6799, 0.0986, 0.0659], ["Te", 0.3344, 0.7638, 0.9941], ["Te", 0.3298, 0.7642, 0.1403], ["Mo", 0.8167, 0.4155, 0.0655], ["Te", 0.4967, 0.0953, 0.0019], ["Te", 0.4959, 0.098, 0.1285], ["Mo", 0.9972, 0.7796, 0.0667], ["Te", 0.6656, 0.4326, 0.9925], ["Te", 0.6632, 0.4297, 0.1362], ["Mo", 0.9964, 0.2792, 0.0672], ["Te", 0.6622, 0.9287, 0.9943], ["Te", 0.6644, 0.9336, 0.1393], ["O", 0.4865, 0.67, 0.5477], ["O", 0.3507, 0.6097, 0.7504], ["O", 0.074, 0.5957, 0.7771], ["Mg", 0.3212, 0.0776, 0.5486], ["Mg", 0.1029, 0.8126, 0.5529], ["Mg", 0.3552, 0.2065, 0.3721], ["Mg", 0.6163, 0.9863, 0.2505], ["Mg", 0.9235, 0.7998, 0.804], ["O", 0.8811, 0.6196, 0.2518], ["O", 0.7586, 0.448, 0.5568], ["Mg", 0.2254, 0.3388, 0.7736], ["O", 0.8386, 0.8697, 0.8415], ["O", 0.9361, 0.9052, 0.2833], ["O", 0.7514, 0.8629, 0.3912], ["Mg", 0.3685, 0.174, 0.7023], ["O", 0.0598, 0.2125, 0.2563], ["Mg", 0.2947, 0.8914, 0.663], ["Mg", 0.7785, 0.8644, 0.6983], ["O", 0.8531, 0.3617, 0.8439], ["O", 0.3762, 0.1608, 0.7796], ["Mg", 0.7764, 0.4671, 0.2918], ["Mg", 0.5568, 0.3507, 0.5693], ["Mg", 0.8536, 0.0067, 0.4444], ["Mg", 0.2149, 0.5695, 0.8038], ["O", 0.8567, 0.5709, 0.6635], ["Mg", 0.3675, 0.4699, 0.3916], ["Mg", 0.7971, 0.3123, 0.5818], ["O", 0.4735, 0.3853, 0.3835], ["O", 0.4959, 0.7592, 0.4481], ["O", 0.1265, 0.7951, 0.6931], ["Mg", 0.3646, 0.0654, 0.2918], ["Mg", 0.1887, 0.0668, 0.7729], ["O", 0.9688, 0.3342, 0.392], ["O", 0.6455, 0.8534, 0.7439], ["O", 0.513, 0.1688, 0.5598], ["O", 0.2289, 0.804, 0.411], ["O", 0.3626, 0.7728, 0.6448], ["O", 0.0043, 0.4774, 0.4886], ["O", 0.5278, 0.9064, 0.5647], ["Mg", 0.635, 0.4534, 0.4265], ["O", 0.7055, 0.261, 0.647], ["Mg", 0.5392, 0.0559, 0.3964], ["O", 0.3682, 0.4232, 0.2505], ["O", 0.5052, 0.616, 0.3538], ["O", 0.0246, 0.2021, 0.8856], ["Mg", 0.0921, 0.2239, 0.3975], ["Mg", 0.902, 0.5128, 0.8046], ["Mg", 0.1912, 0.2208, 0.8655], ["O", 0.0412, 0.6411, 0.5827], ["Mg", 0.6057, 0.6156, 0.6304], ["O", 0.4885, 0.0548, 0.4677], ["O", 0.2637, 0.7347, 0.5088], ["Mg", 0.8636, 0.4146, 0.3789], ["Mg", 0.3584, 0.3062, 0.4737], ["O", 0.9557, 0.0899, 0.361], ["O", 0.6244, 0.5383, 0.693], ["Mg", 0.4257, 0.5532, 0.8533], ["Mg", 0.8401, 0.25, 0.452], ["O", 0.7286, 0.1041, 0.4035], ["Mg", 0.1498, 0.2653, 0.5577], ["O", 0.9128, 0.783, 0.5593], ["O", 0.3861, 0.4772, 0.4675], ["Mg", 0.4668, 0.7893, 0.7628], ["O", 0.2477, 0.1315, 0.3055], ["Mg", 0.0487, 0.3383, 0.6452], ["O", 0.2495, 0.1078, 0.884], ["O", 0.4889, 0.2883, 0.6486], ["Mg", 0.4828, 0.5614, 0.7278], ["O", 0.5096, 0.0581, 0.2618], ["Mg", 0.6663, 0.5409, 0.8431], ["Mg", 0.5392, 0.4591, 0.2306], ["O", 0.2317, 0.804, 0.8915], ["Mg", 0.1644, 0.7781, 0.7654], ["O", 0.9419, 0.0193, 0.6868], ["Mg", 0.578, 0.0592, 0.5324], ["O", 0.4302, 0.0352, 0.858], ["Mg", 0.6901, 0.2923, 0.8088], ["Mg", 0.5837, 0.5043, 0.3308], ["Mg", 0.6034, 0.2238, 0.3008], ["Mg", 0.6049, 0.2471, 0.4857], ["Mg", 0.0368, 0.8929, 0.6974], ["Mg", 0.8884, 0.1462, 0.5414], ["O", 0.2688, 0.9227, 0.5896], ["O", 0.7515, 0.3707, 0.4406], ["Mg", 0.9236, 0.0564, 0.286], ["O", 0.4703, 0.1431, 0.3546], ["O", 0.5005, 0.471, 0.5821], ["Mg", 0.1502, 0.7493, 0.3425], ["Mg", 0.0949, 0.861, 0.4327], ["O", 0.2386, 0.8863, 0.2913], ["Mg", 0.5269, 0.7856, 0.6172], ["O", 0.7736, 0.3998, 0.7454], ["O", 0.7776, 0.9498, 0.515], ["O", 0.3311, 0.3698, 0.8378], ["O", 0.8279, 0.6173, 0.8094], ["O", 0.7605, 0.0463, 0.2938], ["O", 0.5539, 0.5736, 0.7969], ["O", 0.015, 0.5778, 0.3648], ["O", 0.5355, 0.3603, 0.4903], ["O", 0.1129, 0.515, 0.6685], ["O", 0.7486, 0.195, 0.5196], ["Mg", 0.9234, 0.9135, 0.369], ["O", 0.7491, 0.536, 0.359], ["Mg", 0.2249, 0.9455, 0.864], ["Mg", 0.2954, 0.6125, 0.68], ["Mg", 0.7916, 0.6115, 0.7284], ["Mg", 0.1121, 0.9449, 0.3001], ["Mg", 0.1269, 0.485, 0.3631], ["O", 0.1036, 0.3887, 0.7903], ["Mg", 0.0398, 0.6292, 0.6598], ["O", 0.2606, 0.6664, 0.3243], ["Mg", 0.126, 0.0718, 0.4836], ["O", 0.6347, 0.1316, 0.7699], ["Mg", 0.4488, 0.0386, 0.7669], ["O", 0.4295, 0.5796, 0.6526], ["O", 0.2081, 0.4589, 0.5389], ["Mg", 0.1249, 0.6417, 0.4531], ["O", 0.0999, 0.1521, 0.7944], ["Mg", 0.8471, 0.1958, 0.3442], ["O", 0.5763, 0.3521, 0.8385], ["Mg", 0.3227, 0.8994, 0.4713], ["Mg", 0.5399, 0.5425, 0.5099], ["O", 0.0013, 0.0903, 0.5768], ["O", 0.2279, 0.5621, 0.4262], ["Mg", 0.3845, 0.813, 0.8553], ["Mg", 0.6798, 0.0058, 0.7917], ["O", 0.4953, 0.8065, 0.2542], ["O", 0.8767, 0.7924, 0.7304], ["O", 0.1846, 0.0662, 0.6945], ["Mg", 0.8626, 0.5033, 0.4918], ["O", 0.9733, 0.9312, 0.4478], ["Mg", 0.3419, 0.8134, 0.5734], ["O", 0.1993, 0.3095, 0.6316], ["O", 0.2575, 0.1962, 0.5326], ["O", 0.856, 0.1164, 0.8012], ["O", 0.9615, 0.3193, 0.5814], ["Mg", 0.3721, 0.742, 0.3944], ["Mg", 0.6601, 0.775, 0.8217], ["Mg", 0.7622, 0.24, 0.7145], ["O", 0.4236, 0.0476, 0.6913], ["O", 0.0005, 0.2079, 0.4738], ["Mg", 0.9383, 0.0452, 0.8391], ["Mg", 0.1073, 0.4045, 0.4705], ["Mg", 0.9578, 0.1392, 0.74], ["O", 0.7844, 0.3175, 0.3162], ["Mg", 0.6872, 0.4079, 0.6761], ["O", 0.6393, 0.6249, 0.2629], ["Mg", 0.3925, 0.381, 0.6522], ["Mg", 0.8679, 0.6137, 0.5914], ["Mg", 0.4201, 0.1934, 0.8551], ["O", 0.4924, 0.8995, 0.3576], ["O", 0.3631, 0.3632, 0.7272], ["Mg", 0.4607, 0.3703, 0.7883], ["O", 0.1943, 0.9484, 0.4945], ["Mg", 0.9531, 0.2846, 0.8341], ["O", 0.2261, 0.1856, 0.4245], ["Mg", 0.2234, 0.2809, 0.292], ["Mg", 0.5281, 0.1517, 0.6358], ["O", 0.2072, 0.3713, 0.3526], ["O", 0.6845, 0.6319, 0.4619], ["O", 0.3462, 0.8486, 0.7794], ["Mg", 0.8526, 0.9074, 0.5784], ["O", 0.5951, 0.375, 0.2755], ["Mg", 0.3497, 0.6186, 0.4886], ["O", 0.3228, 0.6309, 0.8629], ["Mg", 0.0274, 0.4392, 0.7353], ["O", 0.0297, 0.8277, 0.3606], ["O", 0.5568, 0.8608, 0.8342], ["Mg", 0.6088, 0.7085, 0.4146], ["Mg", 0.0746, 0.505, 0.5597], ["Mg", 0.5913, 0.8334, 0.5123], ["O", 0.6052, 0.637, 0.8868], ["O", 0.9596, 0.6821, 0.459], ["O", 0.1147, 0.8932, 0.8014], ["Mg", 0.6725, 0.9493, 0.36], ["O", 0.7005, 0.8021, 0.6271], ["Mg", 0.9128, 0.6552, 0.384], ["Mg", 0.8194, 0.737, 0.2611], ["Mg", 0.5238, 0.6822, 0.2849], ["Mg", 0.0928, 0.12, 0.6455], ["Mg", 0.3941, 0.8646, 0.293], ["O", 0.9356, 0.2687, 0.7052], ["Mg", 0.3611, 0.5163, 0.5815], ["Mg", 0.8581, 0.7641, 0.4851], ["H", 0.0459, 0.2543, 0.228], ["H", 0.9603, 0.6389, 0.2368], ["H", 0.3302, 0.4541, 0.2263], ["H", 0.2803, 0.6417, 0.2919], ["H", 0.4928, 0.0419, 0.8822], ["H", 0.0008, 0.1951, 0.9213], ["H", 0.6369, 0.6809, 0.9188], ["H", 0.1703, 0.7163, 0.8948]]}, "definitions": "The barrier for holes is the channel's valence edge less the insulator's, and that for electrons is the insulator's conduction edge less the channel's. By our own rule, the glass's valence edge passes over one filled level for every 20 anions, which in oxides usually puts it 0.2 to 0.7 eV under the highest, and with nitrogen can put it further. Its conduction edge passes over up to as many empty levels that are spread over fewer than ten atoms.", "run_times": ["r²SCAN and HSE06 on the channel in our DFT code, 2 runs (3 to 12 atoms): 17 to 235 s each on 16 vCPUs (AMD EPYC, Intel Xeon).", "melt, quench and vibrations of the glass with PET-MAD, 6 runs (132 atoms): 2,167 to 2,276 s each on 4 vCPUs (AMD EPYC).", "r²SCAN relaxation of the glass in our DFT code, 6 runs (132 atoms): 111 to 925 s each on 16 vCPUs (AMD EPYC, Intel Xeon).", "levels of the glass in our DFT code, once with HSE06 and twice with dielectric-dependent PBE0, 6 runs (132 atoms): 323 to 548 s each on 16 vCPUs (AMD EPYC).", "melt and quench of the film with PET-MAD, 16 runs (192 atoms): 2,750 to 3,723 s each on 4 vCPUs (AMD EPYC).", "relaxation of the sheet on the film with PET-MAD and D3, 16 runs (228 atoms): 575 to 1,003 s each on 4 vCPUs (AMD EPYC).", "r²SCAN+rVV10 relaxation of the stack in our DFT code, 16 runs (228 atoms): 122 to 346 s each on 16 vCPUs (AMD EPYC, Intel Xeon)."]}